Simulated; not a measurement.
{"formula": "BaSrNF", "space_group": "R3m", "property": "lattice thermal conductivity", "of": {"temperature_K": 600}, "method": {"name": "the phonons' Boltzmann equation with three-phonon, four-phonon and isotope scattering, and wave-like tunnelling between branches, on forces from r²SCAN", "program": "The DFT code, phono3py 4.13 and FourPhonon 1.3, with our own scripts for the force constants", "known_error": "In our tests near 300 K, some in PBEsol, crystals that were too anharmonic for this method or had imaginary modes came out at 0.3 to 4 times the measured value."}, "notes": ["Ba and Sr are ordered here on sites with like surroundings, over which a real sample may mix them at random. The conductivity is the ordered model's. Scattering by disorder is left out, so the disordered alloy's may be several times lower, above all where it mixes unlike masses.", "Wavevectors q are in the reciprocal axes of the conventional cell.", "The remaining notes are on the crystal's structure and ground state.", "The gap in r²SCAN is typically 20 to 30% too narrow, by our tests."], "caution": "Some of these results are doubtful; see the notes after them.", "values": {"conductivity_W_per_m_K": null}, "structure": {"cell": {"a": 3.795, "c": 19.904}, "sites": [["Ba", "3a", 0, 0, 0], ["Sr", "3a", 0, 0, 0.1864], ["N", "3a", 0, 0, 0.5921], ["F", "3a", 0, 0, 0.776]], "relaxed_in": "r²SCAN", "starting_structure": "a calculated one from the Alexandria database"}, "ground_state": {"method": "r²SCAN", "program": "dft", "energy_above_hull_meV_per_atom": 16, "magnetic_order": "none"}, "notes_on_the_results": {"notes": ["The conductivity isn't settled, since at 600 K the calculated widths of its phonons are on average 16.0% of their frequencies, counting none as over 100%, and we trust this perturbation theory only up to 8%. Without four-phonon scattering, whose calculated rates are unsure once they are so high, the mean width would be 8.0%. The fitted force constants give no imaginary phonon.", "The solution itself came to 1.43 W/(m K), as a mean over directions. That and the figures below may be far off, and count as no values. In our tests, crystals that were too anharmonic mostly came out at 0.4 to 0.9 times their measured conductivities, but CuI at 4 times. The force constants were fitted to the forces in 150 randomly displaced supercells, with Born charges found by perturbation theory with r²SCAN.", "By direction, the solution came to 1.71 W/(m K) in the plane of a and b, and 0.87 along c.", "The heat capacity is 1.96 MJ/(m³ K). In displacements as large as classical thermal motion's, the cubic forces are 26% of the harmonic ones. The strongest bonds set that figure, which says little of a loosely held atom. Over all the modes, most of which carry little heat, the phonons' widths are on average 16.0% of their frequencies, and would be 8.0% without four-phonon scattering. Four-phonon collisions make 21% of the scattering of those that carry the heat.", "Half of the heat is carried by phonons below 61 cm⁻¹, and nine tenths below 287, in a spectrum that reaches 482. Half is carried by free paths of over 4.1 nm, in modes that hold 3.4% of the heat capacity. Half is carried by phonons that are faster than 2.4 km/s, and half by those that live longer than 1.7 ps. These medians follow whichever modes still carry the heat, so more scattering can raise them.", "By frequency, in steps of 50 cm⁻¹ from zero, the shares of the heat are 38, 40, 9, 1, 0, 1, 2 and 4%, with 3% above 400. By branch, counted from the lowest at each wavevector, the first 6 carry 21, 35, 22, 7, 3 and 0%, and the other 6 together 13%.", "These are the 8 modes with the largest shares of the heat on this mesh of 3,969 wavevectors, each with its number of equivalent wavevectors, its frequency, speed and lifetime, and their joint share: branch 3 at q = (1/21, 0, 0), ×6, 21 cm⁻¹, 4.3 km/s, 16 ps, 3.3%; branch 2 at q = (1/21, 0, 0), ×6, 12 cm⁻¹, 2.5 km/s, 32 ps, 2.2%; branch 2 at q = (1/21, 0, 1/3), ×6, 20 cm⁻¹, 3.2 km/s, 15 ps, 1.6%; branch 2 at q = (0, 1/21, 1/3), ×6, 20 cm⁻¹, 2.9 km/s, 13 ps, 1.2%; branch 3 at q = (0, 0, 1/3), ×2, 24 cm⁻¹, 4.3 km/s, 12 ps, 1.1%; branch 3 at q = (1/21, 1/21, 0), ×6, 36 cm⁻¹, 4.2 km/s, 6.8 ps, 1.1%; branch 2 at q = (1/21, 1/21, 1/3), ×12, 25 cm⁻¹, 3.0 km/s, 6.5 ps, 1.0%; branch 3 at q = (1/21, 1/21, 1/3), ×12, 38 cm⁻¹, 3.9 km/s, 3.3 ps, 0.8%. The modes nearest Γ also stand for the longer waves that the mesh misses, so their shares, and those of the lowest frequencies, depend on the mesh. The four-phonon rates are sampled at random, so the lifetime and share of a mode that is scattered mostly that way can be far off.", "It would be 30% higher without four-phonon scattering, the same with one isotope of each element, and 1% lower by relaxation times, which treat every collision as resisting the flow. Tunnelling between modes gives 19% of it, or 0.28 W/(m K), which is left out of the shares of the heat above. Our own correction for the longest sound waves, which phono3py's mesh samples poorly, gives 4% of the conductivity. In grains of 100 nm, whose walls scatter every phonon, it is 1.32 W/(m K), or 92% as much. That includes 0.28 W/(m K) of tunnelling, which was calculated again with the walls' scattering added to the modes' widths. Of the heat in those grains, tunnelling aside, half is carried below 63 cm⁻¹ and nine tenths below 304, and the lowest three branches carry 75%. With tunnelling, the conductivity within such a grain is 1.58 W/(m K) along a, 1.58 along b and 0.81 along c. Tunnelling isn't calculated again for the mean values without four-phonon scattering and with one isotope of each element, but is held at 0.28 W/(m K).", "By the fitted force constants, the lowest optical mode at Γ is 84 cm⁻¹, moving the atoms mostly perpendicular to c, with 53% of its kinetic energy on Sr and 44% on Ba; and the lowest mode of the waves that double the cell, at q = (0, 0, 3/2), is 20 cm⁻¹, moving the atoms mostly perpendicular to c, with 53% of its kinetic energy on Ba and 38% on Sr. Under 40 cm⁻¹ the fit can be off by tens of cm⁻¹, and can hide a weak instability. A mode can be low because its atoms are heavy, so these shares needn't show which atom is held most loosely.", "At 600 K its phonons are strongly damped. Heat then also shifts their frequencies, which is left out, and can change the value by a third or more.", "A separate calculation of its harmonic spectrum, by frozen waves, found no imaginary mode at its own wavevectors."]}, "run_times": {"this_property": ["Drawing of randomly displaced supercells: 1 s on 4 vCPUs (AMD EPYC).", "r²SCAN single point, 152 runs: from 7 s (16 atoms, 2×2×2 k-mesh) to 21 s (32 atoms, 2×2×2 k-mesh) on 4 vCPUs, summing to 32 min.", "r²SCAN single point, 2 runs (32 atoms, 18 k-points): 12 to 14 s each on 16 vCPUs (AMD EPYC).", "r²SCAN DFPT permittivity and Born charges with their ground state (4 atoms, 196 k-points, further k-points of its own for the field's response): 16 s on 4 vCPUs (AMD EPYC).", "phono3py and FourPhonon, phonon Boltzmann transport with three-phonon scattering and randomly sampled four-phonon processes, after a fit of force constants to given forces (4 atoms, 3,969 three-phonon q-points): 11 min on 16 vCPUs (AMD EPYC).", "Together these used 5.0 vCPU-hours."]}}